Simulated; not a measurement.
{"formula": "Mn4ZnInN2", "space_group": "P-6m2", "property": "magnetic ground state among collinear orders", "method": {"name": "r²SCAN", "program": "dft", "known_error": "On metals of V to Ni other than oxides and halides in our tests, it told rightly whether a magnet has a net moment or is an antiferromagnet in 82 of 96, made strong magnets' net moments 14% too large on average, and gave moments to 13 of 22 that have no magnetic order. Its competing phases and elements may have used any of our builds. Put on one zero, their energies agreed within 0.13 meV per atom in nine of ten, but about one magnetic run in fifty ended in another state."}, "notes": ["The moments are spins alone, and a site's is that within a sphere whose radius is about 0.4 of its atom's shortest bond.", "A label such as Mn1 counts that element's sites, in the structure's order.", "Plain r²SCAN's moments in the antiferromagnetic metals that we tested were about right where the measured ones are large, but 1 to 2 μB too high where those are about 2 μB or less. Plain r²SCAN also gives moments, small or large, to many metals that have no magnetic order.", "r²SCAN's large moments on Mn made several metals' volumes over 5% too large in our tests."], "caution": "Some of these results are doubtful; see the notes after them.", "values": {"magnetic_order": "antiferromagnetic", "kind_of_order_is_decided_in_this_method": true, "net_moment_μB_per_formula_unit": 0.0, "site_moments_μB": {"Mn1": [3.33, -3.33], "Mn2": [3.32, -3.32], "Zn": [0.05, -0.05], "In": [0.05, -0.05], "N": [0.04, -0.04]}, "list_of_orders": [{"order": "the ground state's order (spins opposed in 2/3 of the Mn1–Mn2 pairs at 2.82 Å, none at 4.09 Å, none of the Mn2–Mn2 pairs at 4.18 Å and none of the Mn1–Mn1 pairs at 4.65 Å)", "energy_meV_per_magnetic_atom": -223}, {"order": "spins opposed in 2/3 of the Mn1–Mn2 pairs at 2.82 Å, none at 4.09 Å, none of the Mn2–Mn2 pairs at 4.18 Å and all of the Mn1–Mn1 pairs at 4.65 Å", "energy_meV_per_magnetic_atom": -221}, {"order": "spins opposed in 1/3 of the Mn1–Mn2 pairs at 2.82 Å, all at 4.09 Å, none of the Mn2–Mn2 pairs at 4.18 Å and all of the Mn1–Mn1 pairs at 4.65 Å", "energy_meV_per_magnetic_atom": -217}, {"order": "parallel spins", "energy_meV_per_magnetic_atom": 0}]}, "structure": {"cell": {"a": 3.008, "c": 13.571}, "sites": [["Mn", "2g", 0, 0, 0.3229], ["Mn", "2h", "1/3", "2/3", 0.1557], ["Zn", "1a", 0, 0, 0], ["In", "1d", "1/3", "2/3", 0.5], ["N", "2i", "2/3", "1/3", 0.2406]], "relaxed_in": "r²SCAN", "starting_structure": "a calculated one from the Open Quantum Materials Database"}, "ground_state": {"method": "r²SCAN", "program": "dft", "energy_above_hull_meV_per_atom": 50}, "notes_on_the_results": {"notes": ["By their coarse meshes of k-points, the list's energies can be several meV off.", "Spins are opposed in 2/3 of the Mn1–Mn2 pairs at 2.86 Å and in 2/3 of the Mn1–Mn1 pairs at 3.01 Å. The spins form alternating (110) layers, 1.5 Å apart. The pairs that N bridges at over 140° are Mn–N–Mn at 4.15 Å (179°), all parallel.", "This is the lowest state found from 18 collinear starts. The list's distances and energies, per Mn, are from rougher runs with fewer k-points, on the structure relaxed from parallel spins. With the two compared states relaxed and with the full k-points, this state lies 257 meV per Mn below parallel spins. The list leaves out further states, from −217 up.", "By our own fit to the orders' energies, the couplings compete. So a non-collinear order, which this search leaves out, may be lower.", "In its magnetic order, a distortion strains the crystal by up to 2.0% and shifts atoms by up to 0.09 Å, which is averaged out in the structure that is given. Before that averaging, Mn2 has 3 N (1 at 1.98 and 2 at 2.14 Å); Mn1 has 3 N (1 at 1.97 and 2 at 2.11 Å)."]}}